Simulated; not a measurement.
{"formula": "Ba4AgAuO6", "space_group": "Cmcm", "property": "point defect", "of": {"defect": "Sr on Ag's site"}, "method": {"name": "HSE06 supercell at one k-point, with the atoms held where r²SCAN left them after a search in PBEsol, and corrected for its size", "program": "VASP 6.6.1, with our DFT code for the band gap and the permittivities, and pydefect 0.10.1 for the correction"}, "notes": ["Charges from +1 to −1 were calculated, in a supercell of 72 atoms whose images lie 10.9 Å apart. There, at one mean-value k-point, away from Γ, VASP relaxed twelve defect structures with PBEsol, and then, with r²SCAN, the best at each charge that the defect held. A relaxation stops, often at its first step in the second functional, once it is predicted to gain under 4 meV more in the first or 8 meV in the second, and that gain is counted. One that runs out of steps may have up to 50 meV left. The size correction (after Kumagai and Oba) uses a static permittivity of 12 to 20 by axis.", "VASP then ran HSE06 on four of the defect's structures and on the perfect cell, with the atoms held. Those are the states that were stable in r²SCAN or might become so, and the hybrid hasn't tested any other charge. The valence-band top is the perfect cell's highest level, moved by r²SCAN's step from its k-point to the true top, and the gap of 3.1 eV is HSE06's by our DFT code. These values leave out spin–orbit coupling, which hardly changes the ground state's gap.", "This Sr has its usual valence at a charge of +1, so at −1 the last electrons may be trapped on the host's atoms beside it. Only the nearest neighbours are listed, so longer bonds may be left out.", "The remaining notes are on the crystal's structure and ground state.", "r²SCAN puts Cu's and Ag's filled d levels too high, so such a compound's gap is typically 0.8 to 1.5 eV too narrow, and can close."], "caution": "Some of these results are doubtful; see the notes after them.", "structure": {"cell": {"a": 13.258, "b": 5.807, "c": 11.431}, "sites": [["Ag", "4c", 0, 0.4052, 0.25], ["Ba", "8e", 0.3536, 0, 0], ["Ba", "8g", 0.1457, 0.9338, 0.25], ["Au", "4a", 0, 0, 0], ["O", "8e", 0.1538, 0, 0], ["O", "8f", 0, 0.27, 0.6089], ["O", "8g", 0.1598, 0.4022, 0.25]], "relaxed_in": "r²SCAN", "starting_structure": "a measured one from the Crystallography Open Database"}, "values": {"host_band_gap_eV": 3.06, "stable_charges": [1, -1], "further_charges_may_be_stable": true, "transition_levels": [{"charges": "+1/-1", "above_valence_band_eV": 2.08, "below_conduction_band_eV": 0.98}]}, "ground_state": {"method": "r²SCAN", "program": "our DFT code", "energy_above_hull_meV_per_atom": 0, "magnetic_order": "none"}, "notes_on_the_results": {"notes": ["As the Fermi level rises through the gap, the defect's charge goes from +1 to −1. (+1/−1) lies 2.08 eV above the valence-band top and 0.98 eV below the conduction-band bottom. It takes more than one electron at once, but there the charge 0 lies 0.05 eV higher, so near that a negative U isn't shown.", "Counting from the valence-band top, the study from r²SCAN's energies, in the same gap, has (+1/0) at 1.96 eV; (0/−1) unsettled at 2.39 eV. That study's energy at a charge of 0 isn't plain r²SCAN's, whose self-interaction tends to spread a carrier. The trapped electron's energy is taken from its orbital, as calculated in the same structure without that carrier. Not all of that study's levels are settled.", "At a charge of +1, it has 4 O at 2.29 to 2.33 Å, where Ag had 4 O at 2.12 to 2.48 Å. At a charge of −1, it has 4 O at 2.26 to 2.34 Å, where Ag had 4 O at 2.12 to 2.48 Å.", "With self-interaction taken out, the study in r²SCAN traps an electron 1.10 eV from the conduction-band bottom, at a charge of 0. Methods can differ by half an eV or more on such a carrier, even on one structure.", "HSE06 often makes so wide a gap too narrow, by a few tenths of an eV or, in the widest, by over 2 eV, so levels may lie further from one edge or both than is given, and one just inside the true gap may be missed."], "on_the_method": {"known_error": "Twenty donors' levels were 0.13 eV from measured ones on average, but the eight deeper than 0.1 eV were 0.3 off and the worst 1.2."}}, "run_times": {"this_property": ["Our DFT code, r²SCAN single point (24 atoms, 24 k-points): 23 s on 4 vCPUs (AMD EPYC).", "Our DFT code, HSE06 single point with band energies (24 atoms, 24 k-points, bands at 5 k-points): 4.9 min on 16 vCPUs (AMD EPYC).", "Our DFT code, r²SCAN single point with band energies (24 atoms, 75 k-points, bands at 4 k-points): 11 s on 16 vCPUs (AMD EPYC).", "Our DFT code, r²SCAN DFPT Γ-point phonons, permittivity and Born charges with their ground state (24 atoms, 40 k-points, further k-points of its own for the field's response): 8.4 min on 16 vCPUs (Intel Xeon).", "pydefect, finite-size charge corrections, 23 runs: 2 to 5 s each on 4 vCPUs (AMD EPYC), summing to 68 s.", "Its runs, timed or not, include those on the perfect crystal, and the semilocal search for the defect's structures."]}}